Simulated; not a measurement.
{"formula": "NaMgFeF6", "space_group": "P321", "property": "effective masses", "method": {"name": "r²SCAN+U without spin–orbit coupling or phonons, as the bare bands' conductivity masses, averaged over each edge's carriers at 300 K", "program": "The DFT code and BoltzTraP2 26.3.1"}, "notes": ["A carrier's mass is the harmonic mean over directions.", "The distance to the next band is the least at one k-point, among the states within 0.1 eV of the edge.", "A density-of-states mass is that of one band with both spins which would hold as many carriers.", "The moments are held in their order, which a real crystal may have lost at 300 K. Another order, even of nearly the same energy, can halve or double a heavy mass.", "Values are capped at 50 mₑ. A heavier mass is only rough, and the interpolation's noise can make it far too light.", "These masses can depend strongly on the U, and with the same U two codes differed by a quarter in one of our tests. Real carriers in such a crystal may hop as small polarons, which are left out.", "Coordinates of k are in the reciprocal axes of the conventional cell.", "The remaining notes are on the crystal's structure and ground state.", "In our tests on five chlorides and bromides, the gap in r²SCAN with a U was up to 1.5 eV too narrow. We have tested no fluoride, whose gap may be several eV too narrow.", "r²SCAN+U can choose the wrong magnetic order, or give one to a crystal that really has none."], "caution": "Some of these results are doubtful; see the notes after them.", "values": {"electron_mass_mₑ": "over 50", "electron_masses_by_direction_mₑ": {"in the ab plane": "over 50", "along c": "over 50"}, "electron_density_of_states_mass_mₑ": 28, "effective_density_of_conduction_states_at_300_K_per_cm3": 3.7e+21, "conduction_bottom_at": "L", "distance_to_the_next_conduction_band_of_its_spin_eV": 0.0, "distance_to_the_conduction_bottom_of_the_other_spin_eV": 3.26, "hole_mass_mₑ": 33, "hole_masses_by_direction_mₑ": {"in the ab plane": 26, "along c": "over 50"}, "hole_density_of_states_mass_mₑ": 18, "effective_density_of_valence_states_at_300_K_per_cm3": 1.9e+21, "valence_top_at": "near k = (0, 0, 0.25)", "distance_to_the_next_valence_band_of_its_spin_eV": 0.0, "distance_to_the_valence_top_of_the_other_spin_eV": 0.83}, "structure": {"cell": {"a": 8.838, "c": 4.859}, "sites": [["Na", "3e", 0.3662, 0, 0], ["Mg", "3f", 0.6962, 0, 0.5], ["Fe", "1a", 0, 0, 0], ["Fe", "2d", "1/3", "2/3", 0.5001], ["F", "6g", 0.0981, 0.8925, 0.7656], ["F", "6g", 0.1237, 0.5934, 0.716], ["F", "6g", 0.2208, 0.7704, 0.2877]], "relaxed_in": "r²SCAN+U (U = 2.5 eV on Fe)", "starting_structure": "a guess, made by putting other elements into another crystal's structure, and relaxing or resizing it with learned potentials"}, "ground_state": {"method": "r²SCAN+U", "program": "dft", "energy_above_hull_meV_per_atom": 5, "magnetic_order": "ferromagnetic", "kind_of_order_is_decided_in_this_method": false}, "notes_on_the_results": {"notes": ["Electrons, whose edge lies at L: 5000 mₑ in the ab plane and 56 along c, with a harmonic mean of 170. Their density-of-states mass, that of one band with both spins which would hold as many carriers as all their valleys do, is 28.0 mₑ. Two bands of one spin meet at the edge, to within 5 meV. The other spin's edge lies about 3.26 eV higher.", "Holes, whose edge lies at a point near k = (0, 0, 0.25): 25.9 mₑ in the ab plane and 70 along c, with a harmonic mean of 32.8. Their density-of-states mass, that of one band with both spins which would hold as many carriers as all their valleys do, is 18.1 mₑ. At the edge's own wavevector, the next band of its spin lies 0.02 eV lower. Among the states within 0.1 eV of the edge, that vertical distance falls to zero. The other spin's edge lies about 0.83 eV lower.", "The remaining notes are on the crystal's structure and ground state.", "The magnetic order is undecided, since the lowest states are too close to rank with confidence."], "on_the_method": {"known_error": "We have no test on magnets or on bands as narrow as its electrons' and holes', whose masses depend strongly on the functional and the U, and whose real carriers often hop as small polarons."}}, "run_times": {"this_property": ["r²SCAN+U single point with band energies, 5 runs (27 atoms, 144 k-points, spin-polarised): from 18 s (bands at 1 k-point) to 6.0 min (bands at 320 k-points) on 16 vCPUs (Intel Xeon), summing to 13 min.", "BoltzTraP2, band interpolation and Boltzmann transport (27 atoms, 15 bands, 98 irreducible k-points): 6 s on 4 vCPUs (AMD EPYC).", "Together these used 3.5 vCPU-hours."]}}